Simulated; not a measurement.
{"formula": "La2Zn2O5", "space_group": "Pnma", "property": "point defect", "of": {"defect": "Ho on La's site"}, "method": {"name": "HSE06 supercell at one k-point, with the atoms held where r²SCAN left them after a search in PBEsol, and corrected for its size, with the 4f electrons of Ho held in the core, as many as Ho³⁺ has", "program": "VASP 6.6.1, with our DFT code for the band gap and the permittivities, and pydefect 0.10.1 for the correction", "known_error": "This sort of defect wasn't checked systematically, but donors' levels deeper than 0.1 eV were 0.3 eV from measured ones on average, and anion vacancies' 0.5 eV; any level at which the 4f shell of Ho gains or loses an electron is missing, and so is any charge that needs one."}, "notes": ["Charges from +2 to −2 were calculated, in a supercell of 144 atoms whose images lie 11.4 Å apart. There, at one mean-value k-point, away from Γ, VASP relaxed 17 defect structures with PBEsol, and then, with r²SCAN, the best at each charge that the defect held. A relaxation stops, often at its first step in the second functional, once it is predicted to gain under 4 meV more in the first or 8 meV in the second, and that gain is counted. One that runs out of steps may have up to 50 meV left. The size correction (after Kumagai and Oba) uses a static permittivity of 23 to 27 by axis.", "VASP then ran HSE06 on one of the defect's structures and on the perfect cell, with the atoms held. Those are the states that were stable in r²SCAN or might become so, and the hybrid hasn't tested any other charge. The valence-band top is the perfect cell's highest level, moved by r²SCAN's step from its k-point to the true top, and the gap of 3.4 eV is HSE06's by our DFT code.", "The 4f electrons of Ho are held in the core, so any band edge, level or trapping that they would bring is left out.", "An electron that might trap itself beside it wasn't sought. Only the nearest neighbours are listed, so longer bonds may be left out.", "The remaining notes are on the crystal's structure and ground state.", "The gap of an oxide of Zn, Cd, In or tetravalent Sn in r²SCAN is often half the real one."], "caution": "Some of these results are doubtful; see the notes after them.", "values": {"host_band_gap_eV": 3.4, "stable_charges": [0], "transition_levels": []}, "structure": {"cell": {"a": 5.545, "b": 15.868, "c": 5.682}, "sites": [["La", "8d", 0.0288, 0.1133, 0.4882], ["Zn", "4a", 0, 0, 0], ["Zn", "4c", 0.0439, 0.25, 0.9487], ["O", "4c", 0.399, 0.25, 0.8775], ["O", "8d", 0.0353, 0.6415, 0.9189], ["O", "8d", 0.2143, 0.5174, 0.2878]], "relaxed_in": "r²SCAN", "starting_structure": "a calculated one from the Alexandria database"}, "ground_state": {"method": "r²SCAN", "program": "our DFT code", "energy_above_hull_meV_per_atom": 52, "magnetic_order": "none"}, "notes_on_the_results": {"notes": ["The defect is neutral at every Fermi level, with no level found in the gap. No positive state was found to be stable in the gap. No negative state was found to be stable in the gap.", "Counting from the valence-band top, the study from r²SCAN's energies, in the same gap, has no level in the gap.", "At a charge of 0, it has 6 O at 2.20 to 2.67 Å, where La had 6 O at 2.38 to 2.69 Å.", "HSE06 often makes so wide a gap too narrow, by a few tenths of an eV or, in the widest, by over 2 eV, so levels may lie further from one edge or both than is given, and one just inside the true gap may be missed."]}, "run_times": {"this_property": ["Our DFT code, r²SCAN single point (36 atoms, 18 k-points): 64 s on 4 vCPUs (AMD EPYC 7R43).", "Our DFT code, HSE06 single point (36 atoms, 18 k-points): 6.5 min on 16 vCPUs (AMD EPYC).", "Our DFT code, r²SCAN single point with band energies (36 atoms, 36 k-points, bands at 4 k-points): 33 s on 4 vCPUs (Intel Xeon 6975P-C).", "Our DFT code, r²SCAN DFPT Γ-point phonons, permittivity and Born charges with their ground state (36 atoms, 32 k-points, further k-points of its own for the field's response): 10 s on one H100 GPU.", "pydefect, finite-size charge corrections, 18 runs: 2 to 5 s each on 4 vCPUs, summing to 60 s.", "Its runs, timed or not, include those on the perfect crystal, and the semilocal search for the defect's structures."]}}